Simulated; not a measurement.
{"step": "IrCp(CO)2* → Ir(cyclo[CCHCHCHCH])(CO)2* + H*", "covered_by": "NH*, 14 in the cell, or 7.7 a nm²", "abbreviations": {"Cp": "cyclopentadienyl, C5H5"}, "face": "Ir(211)", "about": "Part of a network of reactions for the thermal atomic layer deposition of Ir on itself. The slab was cut from the crystal at rev-vdW-DF2's lattice (a = 3.859 Å), and is 8.5 Å thick, with its lowest 50% of atoms held. It has (111) terraces three atoms wide, between (100) steps. In rev-vdW-DF2's tests of this slab with Cl, CO and an adatom, a finer k-mesh than the energies' moved an energy of adsorption by up to 0.008 eV (0.4%), a wider cell (where the site was the same) by 0.009 eV (0.5%), and more held layers by 0.02 eV (1.2%), where the percentages are of those energies' mean size.", "method": "Plane-wave PAW DFT in our DFT code. rev-vdW-DF2 made the structures and vibrations, from starts that learned potentials proposed, and r²SCAN+rVV10, optB88-vdW and RPBE are single points on those structures. optB88-vdW is close kin to rev-vdW-DF2, so their agreement shows little. RPBE has no dispersion, so it binds large fragments too weakly, to the slab and to each other. A star marks what is adsorbed. Energies are electronic, with no zero-point energy unless they say so. PET-MAD ran with D3 dispersion. The slab is Ir120, with its lowest 60 atoms held, in a cell of 1.82 nm² by 27.5 Å, with a dipole correction. Its k-mesh is 2×2 shifted for structures and 2×2 shifted for energies, which are extrapolated from a Gaussian smearing of 0.2 eV. Each energy had a search for lower electronic states. rev-vdW-DF2's also tested for a magnet, and the other methods have spin only where it found one. In a bond or a structure the slab's atoms are marked (s) and the layer's (l), and z is from the slab's highest atom under the layer alone. Atoms count as bonded within 1.22 times the sum of their covalent radii plus 0.1 Å, and hollows of different stacking aren't told apart. Wavenumbers are with the slab held still, so by the reduced mass the stretch of a bond to one of its atoms is too low, by up to about half where that atom is much the lighter. The layer is held still too, so the stretch of a heavy atom's bond to one of its light atoms can be several times too low. The layer's copies are spectators, and whatever the equation names is added to them. Every structure has that same count, which stay whole on the slab but are arranged anew, and its energy is taken against the layer alone, as its own search arranged it, which needn't be the lowest way. What is added can squeeze the spectators into the rest of a small cell, which can cost more than on a wide face at this coverage. Only a metal atom that is added, bare or in a complex, may bond to spectators, and not if one of its ligands is their like. Any other bond to one counts as another species, and so as another step. Whether such a layer would form, or last at a process's temperature, isn't tested here. Each reactant and product is at its lowest found, in a cell of its own with the whole layer. But IrCp(CO)2* was sought by landing the free molecule, so a lower form may lie behind a barrier. A path may pass through such a form, and the values still count from the given one.", "the_layer_alone_in_rev-vdW-DF2": {"copies_by_their_bonds": {"N to 2 Ir": 7, "N to 3 Ir": 7}}, "search": "The learned potential PET-MAD began 18 scans and 40 guesses with the bonds half made, tried tops in 80 further arrangements of the spectators, and refined the lowest. DFT tried 3 of its lowest paths, and a lower one may exist. Moves between sites, of the spectators too, are taken to be faster than the step.", "known_errors": ["Against 15 barriers of small molecules on Ru, Rh, Ir and NiAl, derived from measurements (three are those of functionals that match molecular beams, one of them RPBE), the mean absolute error was 0.41 eV (46% of the mean size) in rev-vdW-DF2, 0.50 (55%) in r²SCAN+rVV10, 0.35 (39%) in optB88-vdW and 0.16 (18%) in RPBE. On average rev-vdW-DF2 put the 7 from the gas 0.56 eV (77%) too low, the 5 splittings on the surface 0.29 eV (31%) too low and the 3 recombinations 0.28 eV (22%) too high. In rev-vdW-DF2, 29 differences between them of over 0.2 eV (0.87 on average) were 58% off, and 86% had the right sign. So rev-vdW-DF2 missed our pass mark (0.2 eV and 25%, with differences under 50% off and 85% right in sign). RPBE met it. Trends between faces are barely tested. No measured case had a halogen, a precursor or a large ligand, or was on Mo or a silicide.", "In all 26 whole reactions that were checked against tabulated enthalpies (of metal halides, carbonyls and RuO₄), all four methods put the way from the gaseous precursor to the film too far uphill, by a mean 1.6 to 1.9 eV a molecule (47% to 57% of the mean size). Their spread doesn't show this error, and how it's shared among the steps is unknown.", "That check is of clean faces. Among spectators only two values were checked, water's binding among O on Ru and CO's barrier to burning among O on Rh (with 0.44 of a layer, against the measured 0.5), and the mean absolute error was 0.18 eV (20% of the mean size) in rev-vdW-DF2, 0.33 (37%) in r²SCAN+rVV10, 0.18 (21%) in optB88-vdW and 0.27 (30%) in RPBE. These are too few for a pass.", "A lower arrangement may exist. A fragment that is no step's reactant has seldom had such a start.", "Of 161 random states and tops on covered faces, a search twice as long from another seed found one lower by over 0.1 eV for 29 (18%), by 1.12 eV at most, and only a higher one for 25. It found one for 1 of the 2 that had none.", "In 14 random cases with no spin in the narrower cells, VASP's r²SCAN+rVV10 gave the saddles' heights over their two ends within 0.008 eV of this program's on average (1.0% of their mean size), and 0.04 eV at worst."], "outcome": "The top is a saddle that was converged on DFT's forces, with a negative curvature along its mode. DFT relaxations from its two sides gave the structures before and after it. Those could stop at 0.05 eV/Å, so either may be a shelf and no true minimum.", "top_above_the_reactants_eV": {"covered": {"rev-vdW-DF2": 0.67, "r²SCAN+rVV10": 0.63, "optB88-vdW": 0.88, "RPBE": 1.05, "range": "0.42 eV, 52% of their mean size (0.25 eV without RPBE)"}, "clean": {"rev-vdW-DF2": 0.72, "r²SCAN+rVV10": 0.69, "optB88-vdW": 0.69, "RPBE": 0.62}}, "top_above_the_free_molecule_eV": {"covered": {"rev-vdW-DF2": -2.13, "r²SCAN+rVV10": -2.78, "optB88-vdW": -1.86, "RPBE": 0.88, "range": "3.66 eV, 191% of their mean size (0.92 eV without RPBE)", "signs": "differ, but only by RPBE's"}, "clean": {"rev-vdW-DF2": -4.17, "r²SCAN+rVV10": -4.82, "optB88-vdW": -4.03, "RPBE": -2.01}}, "rise_of_the_top_from_the_clean_face_eV": {"rev-vdW-DF2": 2.04, "r²SCAN+rVV10": 2.03, "optB88-vdW": 2.17, "RPBE": 2.89, "range": "0.86 eV, 38% of their mean size (0.14 eV without RPBE)", "signs": "agree"}, "entrance": "PET-MAD pressed the molecule through the layer onto the slab and lifted it off in several ways, and DFT relaxed only the highest point of the lowest one or two, with the height of its centre held and springs that keep its bonds from stretching far, which can raise it. A point whose layer then moved by over 0.8 Å is passed over, so the easiest way in may be lower. It lay 2.7 Å from the slab, and at -0.09 eV against the free molecule in rev-vdW-DF2. So no clear barrier over the gas was seen, but the potential may hide one further in. In rev-vdW-DF2 it takes 0.8 eV/Å to hold it there, so it's on a steep slope, and the top lies elsewhere. The layer moved by up to 0.6 Å in that relaxation, so a point further in may lie higher.", "rates": {"about": "By transition-state theory, at kT/h over the highest in free energy of the top and the two sides, with no tunnelling, diffusion or count of equivalent paths. Where two fragments meet, a constant is per site, and is to be multiplied by both coverages. The adsorbate's atoms vibrate harmonically on a rigid slab, with imaginary modes and those under 50 cm⁻¹ raised to that, which understates the entropy of what is loosely bound. They leave out the layer's own vibrations and the entropy of its arrangements. The products apart have no energy here, so no rise to them is counted.", "°C": [200, 300, 400], "forward": {"rev-vdW-DF2_zero_point_change_to_the_top_eV": -0.15, "rev-vdW-DF2_prefactor_over_the_top_at_300_°C_per_s": "3.2e+12", "log10_rate_constant_per_s": {"rev-vdW-DF2": [6.9, 7.9, 8.7], "r²SCAN+rVV10": [7.4, 8.3, 9.0], "optB88-vdW": [4.7, 6.1, 7.2], "RPBE": [2.8, 4.6, 5.8], "range": [4.6, 3.7, 3.2], "range_without_RPBE": [2.7, 2.2, 1.8]}}, "from_the_gas": {"about": "Of an ideal gas that is trapped at every collision, and then either leaves or takes this step, on 15 sites a nm². It assumes a free way to where the path begins, which may be a ready hole in the layer, so the real chance may be orders of magnitude lower.", "collisions_per_site_and_s_at_10_Pa": [4600.0, 4100.0, 3800.0], "log10_chance_per_collision_if_the_way_in_is_free": {"rev-vdW-DF2": [0.0, 0.0, 0.0], "r²SCAN+rVV10": [0.0, 0.0, 0.0], "optB88-vdW": [0.0, 0.0, 0.0], "RPBE": [-15.0, -13.5, -12.4], "range": [15.0, 13.5, 12.4], "range_without_RPBE": [0.0, 0.0, 0.0]}}}, "in_rev-vdW-DF2": {"apart": {"IrCp(CO)2*": "Ir to 5 Ir; C to 1 Ir (×3)"}, "along_the_path": {"before": {"eV_against_the_top_on_the_structures_mesh": -0.17, "parting_C2–H3_Å": 1.1, "bonded": "Ir to 5 Ir; C to 1 Ir (×3)"}, "top": {"eV_against_the_top_on_the_structures_mesh": 0.0, "parting_C2–H3_Å": 1.44, "bonded": "Ir to 5 Ir; C to 2 Ir; H to 1 Ir; C to 1 Ir (×2)"}, "after": {"eV_against_the_top_on_the_structures_mesh": -0.6, "parting_C2–H3_Å": 2.46, "bonded": "Ir to 5 Ir; C to 2 Ir; H to 2 Ir; C to 1 Ir (×2)"}}, "at_the_top": {"bonds_to_the_slab_Å": {"Ir1–Ir(s)": [2.68, 2.71, 2.73, 2.73, 2.74], "C2–Ir(s)": [2.15, 2.16], "H3–Ir(s)": [1.66], "C12–Ir(s)": [2.07], "C14–Ir(s)": [2.04]}, "own_bonds_Å": {"Ir1–C4": 2.17, "C2–C4": 1.5, "Ir1–C6": 2.39, "C4–C6": 1.43, "C6–C8": 1.45, "C2–C10": 1.47, "C8–C10": 1.37, "Ir1–C12": 1.96, "C12–O13": 1.2, "Ir1–C14": 2.0, "C14–O15": 1.19}, "bader_charge_e": -0.62, "bader_charges_e": {"Ir1": 0.36, "C2": -0.21, "C4": -0.1, "C6": -0.08, "C8": -0.04, "C10": -0.04, "C12": 0.75, "O13": -1.14, "C14": 0.79, "O15": -1.13}, "work_function_eV": {"the_layer_alone": 3.64, "with_it": 3.81}, "wavenumbers_cm-1": "650i 62 82 92 110 119 135 152 213 225 266 275 280 386 404 428 441 474 521 563 578 619 724 743 781 790 827 864 881 962 1003 1051 1089 1122 1243 1323 1345 1463 1698 1738 1918 3048 3089 3109 3121", "to_the_nearest_spectators_Å": ["O13–H(l) 2.11", "O15–H(l) 2.51", "H3–N(l) 2.54"], "structure_Å": "Ir1 0.00 0.00 0.74; C2 -0.93 -2.75 1.46; H3 -0.22 -3.99 1.30; C4 0.27 -1.90 1.76; H5 1.28 -2.25 1.49; C6 -0.07 -1.08 2.88; H7 0.64 -0.49 3.46; C8 -1.34 -1.54 3.40; H9 -1.85 -1.10 4.26; C10 -1.81 -2.57 2.62; H11 -2.78 -3.07 2.73; C12 1.79 0.59 1.30; O13 2.37 0.83 2.32; C14 -1.04 1.49 1.58; O15 -0.96 2.31 2.45; Ir(s) 0.31 -1.26 -1.66; Ir(s) -0.25 1.40 -1.60; Ir(s) 2.17 0.53 -0.74; Ir(s) -2.41 1.07 0.12; Ir(s) -1.92 -1.73 -0.15; Ir(s) -1.17 -4.30 -0.02; H(l) 4.46 1.02 2.14; H(l) -0.14 4.17 0.99; N(l) -1.93 -5.84 1.00"}}, "doubts": ["Some of these results are doubtful; see the notes after them."], "notes_on_the_results": {"doubts": ["IrCp(CO)2* on the clean face has a ring that lies on the slab, and holds its Ir by only one carbon, so it's well on the way to splitting.", "IrCp(CO)2* on the clean face has a pose 0.35 eV lower in rev-vdW-DF2 that counts as broken, though its Ir–C distance is only 2.79 Å, so its energy depends on where a bond is taken to end.", "In rev-vdW-DF2 3 of 5 starts of IrCp(CO)2* on the clean face didn't stay as they were. The lowest of those became Ir(CO)2* + (Cp)*, 0.52 eV below the given state, which may be short-lived.", "On PET-MAD 21 of 112 starts of IrCp(CO)2* on the clean face broke up, so it may split as it lands. Its state is only the lowest that stayed whole."]}, "run_times": ["a search for a fragment's layers with the learned potential PET-MAD (200 atoms): 4,865 s on 16 vCPUs (AMD EPYC).", "anneals by molecular dynamics, and relaxations with a learned potential, and not DFT (148 atoms): 34 s on one shared H100.", "relaxations with a learned potential, and not DFT (148 atoms): 1 s on one shared H100.", "rev-vdW-DF2 relaxation of a slab in our DFT code, 4 runs (148 atoms): 391 to 1,111 s each on 16 vCPUs (AMD EPYC, Intel Xeon).", "rev-vdW-DF2 single point on a slab in our DFT code, with a search for lower electronic states, 4 runs (148 to 163 atoms): 205 to 772 s each on 16 vCPUs (AMD EPYC, Intel Xeon).", "a search for a fragment's poses with the learned potential PET-MAD (135 atoms): 1,987 s on 16 vCPUs (AMD EPYC).", "a search for a step's saddles with the learned potential PET-MAD, 2 runs (135 to 163 atoms): 1,490 to 1,866 s each on 16 vCPUs (AMD EPYC, Intel Xeon).", "a search for a fragment's poses among spectators with the learned potential PET-MAD (163 atoms): 2,000 s on 16 vCPUs (AMD EPYC).", "rev-vdW-DF2 search for a saddle and its ends in our DFT code, with the learned potential PET-MAD choosing the steps (163 atoms): 4,183 s on 16 vCPUs (Intel Xeon).", "r²SCAN+rVV10 single point on a slab in our DFT code, with a search for lower electronic states, 2 runs (148 to 163 atoms): 312 to 330 s each on 16 vCPUs (AMD EPYC).", "optB88-vdW single point on a slab in our DFT code, with a search for lower electronic states, 2 runs (148 to 163 atoms): 103 to 130 s each on 16 vCPUs (AMD EPYC).", "RPBE single point on a slab in our DFT code, with a search for lower electronic states, 2 runs (148 to 163 atoms): 74 to 119 s each on 16 vCPUs (AMD EPYC, Intel Xeon).", "rev-vdW-DF2 force constants of an adsorbate by finite differences in our DFT code, 3 runs (163 atoms): 1,843 to 2,482 s each on 16 vCPUs (AMD EPYC, Intel Xeon)."]}